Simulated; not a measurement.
{"material": "amorphous Ti₀.₆Zr₀.₄O₂ on monolayer MoTe₂", "family": "amorphous insulators on monolayer channels", "design": {"channel": "MoTe2", "host": "Ti", "guest": "Zr", "share": 0.4, "nitrogen": 0}, "what": "band alignment of amorphous Ti₀.₆Zr₀.₄O₂ and monolayer MoTe₂, as the mean of 16 stacks", "method": "A stack is periodic, with one perfect trigonal prismatic sheet of 12 formula units between the two faces of a film of the insulator. The film was melted and quenched alone by the learned potential PET-MAD, with every mass set to 25 u, and four hydrogens on each face, which extra anions balance (two H₂O in an oxide). Restraints kept it within 21 Å, the anions apart, and each hydrogen on an anion near its face. That potential, with D3's dispersion, laid the sheet on the film and set the stack's height. Then r²SCAN+rVV10 relaxed its atoms for up to about eight steps at Γ, and r²SCAN at one other k-point lined up the sheet and the film's middle by the potentials at their atoms. The insulator's edges are medians over 6 cells of the glass alone, which PET-MAD quenched and r²SCAN relaxed. They are from PBE0 with 1/ε∞ of exact exchange, in one snapshot of PET-MAD's zero-point and 300 K vibrations. The sheet is cut from the 2H crystal, as r²SCAN+rVV10 relaxes that. Its edges are the free sheet's in HSE06, each moved as spin–orbit coupling moves r²SCAN's. The code is our DFT code, but for the crystal, the spin–orbit shifts and the glass's ε∞, which are VASP's. The optical permittivity is from r²SCAN in VASP.", "check_against_measurements": {"summary": "This method failed its check, against 20 barriers for holes by photoemission on MoS₂ and WS₂ of one or more layers. A change of insulator was 1.31 eV off (root mean square), where 0.5 was allowed and predicting no change gives 1.28. The values were 1.0 eV off, and the worst, one each of TiO₂ and ZnO, 2.5 eV. Three changes of channel on silica were 0.95 eV off, against 0.57. Six conduction edges by internal photoemission were from 0.4 eV too low to 1.4 eV too high. These figures are from before hydrogen was tethered to the anions in the melt. The channel's gap, which the barrier for electrons subtracts, is unchecked, as are the density, the permittivity and the bonds.", "properties": {}}, "caveats": ["The barriers rest on the dipoles of the film's faces, which the potential and the assumed amount of hydrogen set, and the standard errors leave that out. The potential feels no long-range field, and nothing keeps a film unpolarised. So a stack's barriers are for the film's middle, between faces whose own can differ by 2 eV. An insulator that is grown on a sheet may meet it quite differently, and its screening of the sheet's gap isn't included.", "A stack has a gap if r²SCAN gives it over 0.3 eV at its one k-point. The others are averaged in, and the mean is unsound if they are the majority.", "By our own rule, a cell is partly crystallised if its cations' strongest Bragg peak is over half a perfect crystal's. Glassy ones have 0.15 to 0.4 of it, and some lie between.", "The hybrid's gaps of these glasses can miss those of real films by about 2 eV either way. Silica's is 9.9 eV against a measured 8.9 (Afanas'ev and Stesmans, 2000).", "The quick quench leaves defects in some films, such as molecules of water, or silicon with under four anions."], "percent_of_stacks_with_a_gap": 100.0, "channel_gap_ev": 1.373, "values": {"electron_barrier_ev": 0.27, "hole_barrier_ev": 3.325, "insulator_gap_ev": 4.968, "density_g_cm3": 4.085, "optical_permittivity": 4.584}, "standard_errors_of_sampling": {"electron_barrier_ev": 0.084, "hole_barrier_ev": 0.078, "insulator_gap_ev": 0.074, "density_g_cm3": 0.056, "optical_permittivity": 0.062}, "standard_deviation_between_stacks_ev": 0.272, "with_the_glass_edges_from": {"r2scan": {"electron_barrier_ev": -0.445, "hole_barrier_ev": 2.542}, "hse06": {"electron_barrier_ev": 0.044, "hole_barrier_ev": 3.213}, "dielectric_dependent_pbe0_at_rest": {"electron_barrier_ev": 0.277, "hole_barrier_ev": 3.421}}, "partly_crystallised_but_counted_with_the_rest": {"stacks": "0 of 16", "cells_of_the_glass": "0 of 6"}, "estimate_for_four_sheets": {"how": "No such stack was calculated. Four free sheets' edges are placed by the potentials at their outermost sheet's atoms, in the monolayer's line-up. They are from a 6×6 k-mesh, which can widen the gap by about 0.1 eV.", "electron_barrier_ev": 0.29, "hole_barrier_ev": 3.318, "channel_gap_ev": 1.36}, "definitions": "The barrier for holes is the channel's valence edge less the insulator's, and that for electrons is the insulator's conduction edge less the channel's. By our own rule, the glass's valence edge passes over one filled level for every 20 anions, which in oxides usually puts it 0.2 to 0.7 eV under the highest, and with nitrogen can put it further. Its conduction edge passes over up to as many empty levels that are spread over fewer than ten atoms.", "run_times": ["r²SCAN and HSE06 on the channel in our DFT code, 2 runs (3 to 12 atoms): 17 to 235 s each on 16 vCPUs (AMD EPYC, Intel Xeon).", "melt, quench and vibrations of the glass with PET-MAD, 6 runs (105 atoms): 2,243 to 2,755 s each on 4 vCPUs (AMD EPYC).", "r²SCAN relaxation of the glass in our DFT code, 6 runs (105 atoms): 144 to 437 s each on 16 vCPUs (AMD EPYC, Intel Xeon).", "levels of the glass in our DFT code, once with HSE06 and twice with dielectric-dependent PBE0, 6 runs (105 atoms): 324 to 544 s each on 16 vCPUs (AMD EPYC, Intel Xeon).", "melt and quench of the film with PET-MAD, 16 runs (153 atoms): 1,922 to 3,632 s each on 4 vCPUs (AMD EPYC, Intel Xeon).", "relaxation of the sheet on the film with PET-MAD and D3, 16 runs (189 atoms): 472 to 1,123 s each on 4 vCPUs (AMD EPYC).", "r²SCAN+rVV10 relaxation of the stack in our DFT code, 16 runs (189 atoms): 152 to 613 s each on 16 vCPUs (AMD EPYC, Intel Xeon)."]}